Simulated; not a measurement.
{"formula": "CsInTe2", "space_group": "C2/c", "property": "the band gap in LAK, TASK, mTASK or HLE17, semilocal stand-ins for a hybrid", "method": {"name": "a meta-GGA made for gaps, starting from the crystal as relaxed in r²SCAN+rVV10", "program": "VASP 6.6.1", "settings": {"functional": "LAK"}, "run_in": "LAK", "in_general": "Each meta-GGA is self-consistent on the ground state's structure and magnetic order, without spin–orbit coupling. Against measured gaps, our mean signed errors for s–p semiconductors and for insulators over 4.5 eV were: TASK +0.1 and −0.5 eV, mTASK +0.4 and +0.5, LAK −0.2 and −2.4, HLE17 −0.3 and −1.7, and r²SCAN −0.6 and −2.5. All were low for oxides with empty d shells, and TASK averaged −0.7 in oxides and fluorides. VASP gives the levels, and our own scripts find the band edges. Any check in GPAW calls Libxc through a wrapper of our own for LAK and HLE17, and makes some of its PAW files afresh."}, "structure": {"cell": {"a": 12.387, "b": 12.387, "c": 18.161, "beta": 99.83}, "sites": [["Cs", "8f", 0.0354, 0.1874, 0.3966], ["Cs", "8f", 0.2158, 0.4368, 0.1125], ["In", "8f", 0.1028, 0.1871, 0.6647], ["In", "8f", 0.1463, 0.4368, 0.8334], ["Te", "4e", 0, 0.4209, 0.25], ["Te", "4e", 0, 0.9542, 0.25], ["Te", "8f", 0.0471, 0.3127, 0.9314], ["Te", "8f", 0.2042, 0.0606, 0.5679], ["Te", "8f", 0.2337, 0.188, 0.2513]], "relaxed_in": "r²SCAN+rVV10", "starting_structure": "a measured one from the Crystallography Open Database"}, "values": {"band_gap_in_LAK_in_eV": 2.13, "excess_of_the_least_direct_gap_over_the_band_gap_in_LAK_in_eV": 0}, "notes_on_the_results": {"notes": ["Band gap in LAK, by VASP, on the structure that r²SCAN+rVV10 gave: 2.13 eV, direct, at Γ.", "Band gap in r²SCAN+rVV10 itself, by our DFT code in the ground state: 1.91 eV, direct, at Γ."]}, "run_times": {"this_calculation": ["VASP, LAK ground state and band-edge search (32 atoms, 9 k-points): 92 min on 16 vCPUs (AMD EPYC)."]}}